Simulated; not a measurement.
{"formula": "Ba2MnS3", "space_group": "Pnma", "property": "infrared spectrum", "method": {"name": "r²SCAN+rVV10, from the harmonic vibrations at Γ and the Born charges, with those charges from Berry phases, and with the electronic permittivity in HSE06", "program": "dft", "known_error": "In our tests of r²SCAN on 200 measured infrared and Raman lines of 41 crystals, half of the frequencies were within 1.6% and nine in ten within 7%, soft ones worst, but no intensity was compared with a measurement; none of those tests was on a magnet."}, "notes": ["By symmetry, the optical modes are 12Ag + 6B1g + 12B2g + 6B3g, seen in Raman spectra alone; 11B1u + 5B2u + 11B3u, seen in infrared spectra alone; and 6Au, seen in neither.", "The magnetic order has less symmetry than the atoms, and the modes are averaged over its domains, so any splitting that it causes is left out.", "The lines are at their harmonic, transverse frequencies. Stability away from Γ wasn't calculated. Intensities are areas, averaged over directions and for a mole of the formula as it's written. A relative one has the largest as 100, and is null where symmetry forbids the line. Brackets give the direction of the field that is absorbed. Only the main shares of the kinetic energy are given. A line with no motion named may still stretch bonds.", "The remaining notes are on the crystal's structure and ground state.", "Without a U, the gap in r²SCAN+rVV10 of a compound with moments on an open d shell can be several times too narrow.", "r²SCAN+rVV10 can choose the wrong magnetic order, or give one to a crystal that really has none."], "caution": "Some of these results are doubtful; see the notes after them.", "values": {"infrared_active_lines": 27, "strongest_line_cm-1": 185, "its_intensity_km_per_mol": 390, "total_intensity_km_per_mol": 1972, "highest_polar_longitudinal_frequency_cm-1": 325, "lines": [{"frequency_cm-1": 40, "symmetry": "Ag", "relative_intensity": null, "raman_active": true, "kinetic_energy": "Ba 75%, S 17%"}, {"frequency_cm-1": 45, "symmetry": "Au", "relative_intensity": null, "raman_active": false, "kinetic_energy": "Ba 75%, S 16%"}, {"frequency_cm-1": 46, "symmetry": "B1g", "relative_intensity": null, "raman_active": true, "kinetic_energy": "Ba 67%, S 21%"}, {"frequency_cm-1": 50, "symmetry": "B1u (∥ c)", "relative_intensity": 0, "raman_active": false, "kinetic_energy": "Ba 72%, S 16%"}, {"frequency_cm-1": 65, "symmetry": "B3g", "relative_intensity": null, "raman_active": true, "kinetic_energy": "Ba 92%"}, {"frequency_cm-1": 67, "symmetry": "B1g", "relative_intensity": null, "raman_active": true, "kinetic_energy": "Ba 94%"}, {"frequency_cm-1": 67, "symmetry": "B2g", "relative_intensity": null, "raman_active": true, "kinetic_energy": "Ba 76%, S 15%"}, {"frequency_cm-1": 68, "symmetry": "B3u (∥ a)", "relative_intensity": 0, "raman_active": false, "kinetic_energy": "Ba 87%"}, {"frequency_cm-1": 71, "symmetry": "B2u (∥ b)", "relative_intensity": 0, "raman_active": false, "kinetic_energy": "Ba 90%"}, {"frequency_cm-1": 71, "symmetry": "Ag", "relative_intensity": null, "raman_active": true, "kinetic_energy": "Ba 91%"}, {"frequency_cm-1": 75, "symmetry": "Ag", "relative_intensity": null, "raman_active": true, "kinetic_energy": "Ba 76%"}, {"frequency_cm-1": 78, "symmetry": "B2g", "relative_intensity": null, "raman_active": true, "kinetic_energy": "Ba 89%"}, {"frequency_cm-1": 83, "symmetry": "B3u (∥ a)", "relative_intensity": 0, "raman_active": false, "kinetic_energy": "Ba 93%"}, {"frequency_cm-1": 87, "symmetry": "B2g", "relative_intensity": null, "raman_active": true, "kinetic_energy": "Ba 75%"}, {"frequency_cm-1": 88, "symmetry": "B3u (∥ a)", "relative_intensity": 0, "raman_active": false, "kinetic_energy": "Ba 64%, S 21%"}, {"frequency_cm-1": 90, "symmetry": "B3g", "relative_intensity": null, "raman_active": true, "kinetic_energy": "Ba 93%"}, {"frequency_cm-1": 91, "symmetry": "Au", "relative_intensity": null, "raman_active": false, "kinetic_energy": "Ba 99%"}, {"frequency_cm-1": 94, "symmetry": "Ag", "relative_intensity": null, "raman_active": true, "kinetic_energy": "Ba 65%, Mn 24%"}, {"frequency_cm-1": 105, "symmetry": "Au", "relative_intensity": null, "raman_active": false, "kinetic_energy": "Mn 59%, S 24%, Ba 16%"}, {"frequency_cm-1": 105, "symmetry": "B3g", "relative_intensity": null, "raman_active": true, "kinetic_energy": "Mn 66%, S 27%"}, {"frequency_cm-1": 107, "symmetry": "B1u (∥ c)", "relative_intensity": 2, "raman_active": false, "kinetic_energy": "Ba 78%, Mn 16%"}, {"frequency_cm-1": 111, "symmetry": "B1u (∥ c)", "relative_intensity": 0, "raman_active": false, "kinetic_energy": "Ba 83%"}, {"frequency_cm-1": 112, "symmetry": "B2u (∥ b)", "relative_intensity": 6, "raman_active": false, "kinetic_energy": "Mn 55%, Ba 23%, S 21%"}, {"frequency_cm-1": 113, "symmetry": "B1g", "relative_intensity": null, "raman_active": true, "kinetic_energy": "Mn 59%, S 22%, Ba 19%"}, {"frequency_cm-1": 114, "symmetry": "B2g", "relative_intensity": null, "raman_active": true, "kinetic_energy": "Ba 68%, Mn 22%"}, {"frequency_cm-1": 117, "symmetry": "B1u (∥ c)", "relative_intensity": 0, "raman_active": false, "kinetic_energy": "Ba 38%, Mn 35%, S 26%"}, {"frequency_cm-1": 118, "symmetry": "B2g", "relative_intensity": null, "raman_active": true, "kinetic_energy": "Mn 39%, S 37%, Ba 24%"}, {"frequency_cm-1": 119, "symmetry": "B3u (∥ a)", "relative_intensity": 0, "raman_active": false, "kinetic_energy": "Mn 42%, Ba 29%, S 28%"}, {"frequency_cm-1": 121, "symmetry": "Ag", "relative_intensity": null, "raman_active": true, "kinetic_energy": "S 37%, Mn 35%, Ba 28%"}, {"frequency_cm-1": 121, "symmetry": "B3u (∥ a)", "relative_intensity": 41, "raman_active": false, "kinetic_energy": "S 36%, Ba 34%, Mn 30%"}, {"frequency_cm-1": 127, "symmetry": "Ag", "relative_intensity": null, "raman_active": true, "kinetic_energy": "Ba 44%, S 30%, Mn 26%"}, {"frequency_cm-1": 128, "symmetry": "B1u (∥ c)", "relative_intensity": 37, "raman_active": false, "kinetic_energy": "Ba 46%, S 37%, Mn 17%"}, {"frequency_cm-1": 134, "symmetry": "B2g", "relative_intensity": null, "raman_active": true, "kinetic_energy": "Ba 49%, Mn 32%, S 19%"}, {"frequency_cm-1": 166, "symmetry": "B1u (∥ c)", "relative_intensity": 0, "raman_active": false, "kinetic_energy": "S 78%, Mn 16%"}, {"frequency_cm-1": 170, "symmetry": "B3u (∥ a)", "relative_intensity": 7, "raman_active": false, "kinetic_energy": "S 92%"}, {"frequency_cm-1": 174, "symmetry": "B2g", "relative_intensity": null, "raman_active": true, "kinetic_energy": "S 90%"}, {"frequency_cm-1": 175, "symmetry": "B2u (∥ b)", "relative_intensity": 6, "raman_active": false, "kinetic_energy": "S 90%"}, {"frequency_cm-1": 177, "symmetry": "B1g", "relative_intensity": null, "raman_active": true, "kinetic_energy": "S 88%"}, {"frequency_cm-1": 182, "symmetry": "B3g", "relative_intensity": null, "raman_active": true, "kinetic_energy": "S 99%"}, {"frequency_cm-1": 182, "symmetry": "Au", "relative_intensity": null, "raman_active": false, "kinetic_energy": "S 97%"}, {"frequency_cm-1": 183, "symmetry": "Ag", "relative_intensity": null, "raman_active": true, "kinetic_energy": "S 88%"}, {"frequency_cm-1": 183, "symmetry": "Au", "relative_intensity": null, "raman_active": false, "kinetic_energy": "S 90%"}, {"frequency_cm-1": 185, "symmetry": "B2u (∥ b)", "relative_intensity": 100, "raman_active": false, "kinetic_energy": "S 85%"}, {"frequency_cm-1": 188, "symmetry": "B3g", "relative_intensity": null, "raman_active": true, "kinetic_energy": "S 91%"}, {"frequency_cm-1": 189, "symmetry": "B1g", "relative_intensity": null, "raman_active": true, "kinetic_energy": "S 89%"}, {"frequency_cm-1": 196, "symmetry": "B1u (∥ c)", "relative_intensity": 64, "raman_active": false, "kinetic_energy": "S 81%"}, {"frequency_cm-1": 198, "symmetry": "B3u (∥ a)", "relative_intensity": 50, "raman_active": false, "kinetic_energy": "S 85%"}, {"frequency_cm-1": 198, "symmetry": "Ag", "relative_intensity": null, "raman_active": true, "kinetic_energy": "S 86%"}, {"frequency_cm-1": 204, "symmetry": "Ag", "relative_intensity": null, "raman_active": true, "kinetic_energy": "S 88%"}, {"frequency_cm-1": 205, "symmetry": "B2g", "relative_intensity": null, "raman_active": true, "kinetic_energy": "S 84%"}, {"frequency_cm-1": 220, "symmetry": "B2g", "relative_intensity": null, "raman_active": true, "kinetic_energy": "S 90%"}, {"frequency_cm-1": 225, "symmetry": "B3u (∥ a)", "relative_intensity": 10, "raman_active": false, "kinetic_energy": "S 69%, Mn 29%"}, {"frequency_cm-1": 228, "symmetry": "B1u (∥ c)", "relative_intensity": 13, "raman_active": false, "kinetic_energy": "S 83%"}, {"frequency_cm-1": 234, "symmetry": "Ag", "relative_intensity": null, "raman_active": true, "kinetic_energy": "S 79%, Mn 20%"}, {"frequency_cm-1": 243, "symmetry": "B3u (∥ a)", "relative_intensity": 18, "raman_active": false, "kinetic_energy": "S 84%"}, {"frequency_cm-1": 243, "symmetry": "B1u (∥ c)", "relative_intensity": 8, "raman_active": false, "kinetic_energy": "S 89%"}, {"frequency_cm-1": 250, "symmetry": "B2g", "relative_intensity": null, "raman_active": true, "kinetic_energy": "S 90%"}, {"frequency_cm-1": 260, "symmetry": "B2u (∥ b)", "relative_intensity": 73, "raman_active": false, "kinetic_energy": "S 72%, Mn 27%", "motion": "stretches Mn–S"}, {"frequency_cm-1": 261, "symmetry": "Au", "relative_intensity": null, "raman_active": false, "kinetic_energy": "S 72%, Mn 27%", "motion": "stretches Mn–S"}, {"frequency_cm-1": 265, "symmetry": "B1g", "relative_intensity": null, "raman_active": true, "kinetic_energy": "S 74%, Mn 25%", "motion": "stretches Mn–S"}, {"frequency_cm-1": 265, "symmetry": "B3g", "relative_intensity": null, "raman_active": true, "kinetic_energy": "S 74%, Mn 25%", "motion": "stretches Mn–S"}, {"frequency_cm-1": 279, "symmetry": "Ag", "relative_intensity": null, "raman_active": true, "kinetic_energy": "S 71%, Mn 29%", "motion": "stretches Mn–S"}, {"frequency_cm-1": 279, "symmetry": "B3u (∥ a)", "relative_intensity": 7, "raman_active": false, "kinetic_energy": "S 66%, Mn 33%", "motion": "stretches Mn–S"}, {"frequency_cm-1": 283, "symmetry": "B1u (∥ c)", "relative_intensity": 12, "raman_active": false, "kinetic_energy": "S 71%, Mn 28%", "motion": "stretches Mn–S"}, {"frequency_cm-1": 293, "symmetry": "B3u (∥ a)", "relative_intensity": 22, "raman_active": false, "kinetic_energy": "S 82%, Mn 17%", "motion": "stretches Mn–S"}, {"frequency_cm-1": 296, "symmetry": "B1u (∥ c)", "relative_intensity": 29, "raman_active": false, "kinetic_energy": "S 80%, Mn 19%", "motion": "stretches Mn–S"}, {"frequency_cm-1": 302, "symmetry": "B2g", "relative_intensity": null, "raman_active": true, "kinetic_energy": "S 75%, Mn 24%", "motion": "stretches Mn–S"}, {"frequency_cm-1": 305, "symmetry": "Ag", "relative_intensity": null, "raman_active": true, "kinetic_energy": "S 76%, Mn 23%", "motion": "stretches Mn–S"}, {"frequency_cm-1": 321, "symmetry": "B2g", "relative_intensity": null, "raman_active": true, "kinetic_energy": "S 74%, Mn 23%", "motion": "stretches Mn–S"}]}, "structure": {"cell": {"a": 8.795, "b": 4.295, "c": 17.057}, "sites": [["Ba", "4c", 0.0814, 0.25, 0.2131], ["Ba", "4c", 0.2417, 0.25, 0.9557], ["Mn", "4c", 0.1267, 0.25, 0.6326], ["S", "4c", -0.0053, 0.25, 0.3989], ["S", "4c", 0.1808, 0.25, 0.7709], ["S", "4c", 0.372, 0.25, 0.5723]], "relaxed_in": "r²SCAN+rVV10", "starting_structure": "a measured one from the Crystallography Open Database"}, "ground_state": {"method": "r²SCAN+rVV10", "program": "dft", "energy_above_hull_meV_per_atom": 0, "magnetic_order": "antiferromagnetic"}, "notes_on_the_results": {"notes": ["The field's k-mesh was a little too coarse. So HSE06's response is corrected by half of the change that PBEsol+U shows from that mesh to a converged one, since HSE06's electronic permittivity changed by about that share in our tests. Uncorrected, the mean electronic permittivity is 4.77. In our tests HSE06's electronic permittivity was 5% below the measured one in MnO, and 7 to 25% below PBEsol+U's in four oxides.", "The Born charges, as means over directions and each element's atoms, are 2.63 for Ba, 1.71 for Mn and −2.33 for S."]}, "run_times": {"this_property": ["r²SCAN+rVV10 finite-difference Γ-point phonons with their ground state (48 atoms, 18 k-points, spin-polarised): 3.3 h on 16 vCPUs (AMD EPYC).", "r²SCAN+rVV10 single point with Berry-phase polarisation, 37 runs (48 atoms, 32 k-points, spin-polarised): 6.7 to 17 min each on 16 vCPUs (AMD EPYC), summing to 8.1 h.", "HSE06 single point (48 atoms, 4 k-points, spin-polarised): 84 s on 16 vCPUs (AMD EPYC).", "HSE06 DFPT permittivity and Born charges with their ground state (48 atoms, 4 k-points, spin-polarised): 2.3 h on 32 vCPUs (AMD EPYC).", "PBEsol+U single point, 2 runs (48 atoms, spin-polarised): 15 s (8 k-points) and 29 s (36 k-points) on 16 vCPUs (AMD EPYC).", "PBEsol+U single point with band energies, 2 runs (48 atoms, 36 k-points, spin-polarised): 41 s (bands at 5 k-points) and 83 s (bands at 34 k-points) on 16 vCPUs (AMD EPYC).", "PBEsol+U DFPT permittivity and Born charges with their ground state (48 atoms, 4 k-points, spin-polarised): 9.3 min on 16 vCPUs (AMD EPYC).", "PBEsol+U DFPT permittivity and Born charges with their ground state (48 atoms, 18 k-points, 6×6×6 k-mesh for the field's response in a reduced basis, spin-polarised): 68 min on 32 vCPUs (Intel Xeon).", "Together these used 296 vCPU-hours."]}}